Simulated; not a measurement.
{"formula": "FeMo2S4", "space_group": "C2/c", "property": "surface energy and band edges", "of": {"face": "(2 0 -1)", "terminations": ["half a plane of S, with Mo at 1.27 Å, Mo at 1.37 Å, half a plane of S at 1.89 Å, half a plane of S at 2.07 Å, 2 S at 2.93 Å and 2 S at 3.07 Å beneath it as cut", "half a plane of S, with half a plane of S at 0.10 Å, Fe at 0.89 Å, Fe at 1.10 Å, Mo at 1.27 Å, Mo at 1.37 Å, 2 S at 1.89 Å, half a plane of S at 2.07 Å, 2 S at 2.93 Å, 2 S at 3.07 Å, Mo at 3.59 Å, Mo at 3.69 Å, Fe at 3.86 Å, Fe at 4.07 Å, Mo at 4.25 Å, Mo at 4.34 Å, 2 S at 4.86 Å, 2 S at 5.00 Å and 2 S at 5.91 Å beneath it as cut"]}, "method": {"name": "r²SCAN on a slab, with HSE06 for the band edges that are marked so", "program": "dft", "known_error": "Magnets with a gap are untested, and on ten faces of other crystals ionisation energies were on average 0.8 eV too low in r²SCAN and 0.4 eV off in HSE06, and up to 1.7 and 1.1 too low."}, "notes": ["The slab was started in the crystal's magnetic order, and no other was tried at the face.", "The moments are sizes, for each element's outermost atoms, however deep those lie. Each is within a sphere whose radius is about 0.4 of its atom's shortest bond, so a change in that bond at the face changes the value by that alone.", "The cut isn't flat, but goes round some atoms.", "The slab's two sides differ, so its energy and stress are their means, and any pair of numbers is in the order of the terminations.", "The slab's atoms weren't shaken in DFT, so any distortion that orders the orbitals at the face may have been missed. In our tests with a U on six faces whose ions have a choice of orbitals, shaking lowered two surface energies, by 12 and 23%.", "The slab is bare and stoichiometric. A learned potential (PET-OMat) chose its cut and starting positions, from which r²SCAN relaxed it, with its middle held. A reconstruction may have been missed.", "The remaining notes are on the crystal's structure and ground state.", "r²SCAN's large moments can open a gap in a chalcogenide or pnictide of Fe, Co or Ni that is really a metal, as FeSe is, though a real gap may also be over twice as wide.", "r²SCAN can choose the wrong magnetic order, or give one to a crystal that really has none.", "r²SCAN puts the magnetic metals Cr, Fe and Co too low in energy beside many of their compounds, so this crystal's energy above the hull may be too high."], "values": {"mean_surface_energy_J_per_m2": 0.81, "ionisation_energy_eV": [4.98, 4.8], "electron_affinity_eV": [4.67, 4.5], "ionisation_energy_hse06_eV": [5.28, 5.05], "electron_affinity_hse06_eV": [4.17, 3.93], "mean_tensile_surface_stress_averaged_over_directions_N_per_m": 0.6, "outer_atoms_move_out_from_slab_middle_A": [{"S": 0.21}, {"S": 0.1}], "moment_within_spheres_of_topmost_atoms_μB": [{"Fe": 3.22}, {"Fe": 3.03}], "their_moment_within_spheres_in_the_crystal_μB": [{"Fe": 3.18}, {"Fe": 3.18}]}, "structure": {"cell": {"a": 11.9, "b": 6.557, "c": 13.024, "beta": 114.92}, "sites": [["Fe", "8f", 0.241, 0.1232, 0.2496], ["Mo", "8f", 0.0897, 0.1512, 0.9923], ["Mo", "8f", 0.0985, 0.4009, 0.4939], ["S", "8f", 0.0177, 0.1283, 0.1344], ["S", "8f", 0.0387, 0.3807, 0.6466], ["S", "8f", 0.2348, 0.133, 0.8872], ["S", "8f", 0.2471, 0.3797, 0.3948]], "relaxed_in": "r²SCAN", "starting_structure": "a measured one from the Crystallography Open Database", "slab": {"atoms": 84, "thickness_A": 17.8, "surface_cell": {"a": 6.56, "b": 12.27, "gamma": 74.5}}}, "ground_state": {"method": "r²SCAN", "program": "dft", "energy_above_hull_meV_per_atom": 69, "magnetic_order": "antiferromagnetic"}, "notes_on_the_results": {"notes": ["The cut breaks 11.6 Mo–S (2.57 to 2.62 Å) and 5.2 Fe–S (2.39 to 2.50 Å) bonds per nm², besides 2.6 Fe–Mo (3.07 to 3.08 Å) contacts, for the two new faces together.", "The remaining notes are on the crystal's structure and ground state.", "The crystal's relaxation began in space group Cc with 28 atoms in the primitive cell, and ended within 0.03 Å of the higher symmetry of space group C2/c."]}, "run_times": {"this_property": ["The learned potential PET-OMat, first guess at the structure, which DFT may not use (28 atoms): 12 s on 4 vCPUs (AMD EPYC).", "The learned potential PET-OMat, screening and relaxations of candidate slabs, 4 runs: from 1.7 min (at most 96 atoms, 1 face) to 6.0 min (at most 96 atoms, 12 faces) on 16 vCPUs (AMD EPYC), summing to 14 min.", "r²SCAN relaxation in a fixed cell, 6 runs (spin-polarised, cell with vacuum): from 2.3 min (56 atoms, 16 k-points, 4 steps) to 7.2 min (112 atoms, 8 k-points, 5 steps) on 16 vCPUs (AMD EPYC), summing to 23 min.", "r²SCAN single point, 15 runs (spin-polarised): from 28 s (28 atoms, 9 k-points, cell with vacuum) to 21 min (84 atoms, 45 k-points, cell with vacuum) on 16 vCPUs, summing to 65 min.", "r²SCAN single point with band energies, 4 runs (spin-polarised): from 44 s (28 atoms, 50 k-points, bands at 1 k-point) to 8.9 min (112 atoms, 15 k-points, bands at 14 k-points, cell with vacuum) on 16 vCPUs (AMD EPYC), summing to 20 min.", "r²SCAN single point with band energies (28 atoms, 15 k-points, bands at 1 k-point, spin-polarised): 39 s on 4 vCPUs (AMD EPYC).", "HSE06 single point with band energies (28 atoms, 15 k-points, bands at 4 k-points, spin-polarised): 3.1 min on 16 vCPUs (AMD EPYC).", "HSE06 single point (84 atoms, 6 k-points, spin-polarised, cell with vacuum): 10 min on 32 vCPUs (AMD EPYC).", "HSE06 single point, 2 runs (spin-polarised, cell with vacuum): 2.4 min (28 atoms, 9 k-points) and 13 min (56 atoms, 6 k-points) on 16 vCPUs (AMD EPYC).", "Together these used 43 vCPU-hours.", "These runs were for 3 cuts of its faces together."]}}